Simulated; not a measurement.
{"formula": "As2S3", "space_group": "P2_1/c", "property": "an insulator's gap by self-consistent GW, with excitons in the screening", "method": {"name": "QSGW with the vertex, starting from the crystal as relaxed in r²SCAN+rVV10", "program": "VASP 6.6.1; our DFT code", "as_run": ["QSGW with the vertex, by VASP on top of our DFT code's G₀W₀, on the structure that r²SCAN+rVV10 relaxed in our DFT code, without spin–orbit coupling or phonons. Starting from HSE06, the levels and orbitals are iterated in both G and the screening, first plainly and then with the attraction between electrons and holes in the screening."], "by_quantity": ["band gap, least direct gap: QSGW with the vertex"], "in_general": "Quasiparticle self-consistent GW, with a vertex that adds the attraction between electrons and holes to its screening, and so removes most of plain QSGW's excess. A like method missed measured gaps by 0.3 eV on average over 101 crystals (Großmann and colleagues, 2025). Spin–orbit coupling and phonons, which both narrow gaps, are left out. Our DFT code calculates the first step and VASP the further cycles. Our own scripts extrapolate the first step in plane waves and k-points, add the cycles' change, corrected for their coarse mesh, and interpolate onto denser bands.", "caveats": ["The vertex's step is from 3 k-points, with 56 filled bands and 59 empty ones. The numerical error is about ±0.21 eV, its largest part from the vertex's bands and cycles."]}, "notes": ["QSGW with the vertex, by VASP on top of our DFT code's G₀W₀, on the structure that r²SCAN+rVV10 relaxed in our DFT code, without spin–orbit coupling or phonons. Starting from HSE06, the levels and orbitals are iterated in both G and the screening, first plainly and then with the attraction between electrons and holes in the screening.", "The attraction between electrons and holes makes the electrons screen more strongly, and that is what narrows the gap."], "structure": {"cell": {"a": 4.28, "b": 9.634, "c": 12.196, "beta": 110.06}, "sites": [["As", "4e", 0.0988, 0.3074, 0.2342], ["As", "4e", 0.3759, 0.179, 0.0129], ["S", "4e", 0.0572, 0.706, 0.1224], ["S", "4e", 0.1669, 0.1027, 0.1516], ["S", "4e", 0.3868, 0.6222, 0.9006]], "relaxed_in": "r²SCAN+rVV10", "starting_structure": "a measured one from the Crystallography Open Database"}, "values": {"band_gap_by_QSGW_with_the_vertex_in_eV": 3.15, "least_direct_gap_by_QSGW_with_the_vertex_in_eV": 3.36}, "notes_on_the_results": {"notes": ["Band gap by QSGW with the vertex: 3.15 eV, indirect, from the zone-boundary point k = (0.5, 0, 0) to a point near k = (0.07, 0.29, −0.31). The least direct gap is 3.36 eV, at Γ. Here k is in the reciprocal axes of the conventional cell.", "Between the two edge states HSE06 gives a gap of 2.72 eV, one step of GW from it gives 3.20, QSGW gives 3.40 and QSGW with the vertex gives 3.15."], "on_the_method": {"uncertainty_of_the_calculation": {"band gap": "0.21 eV"}}}, "run_times": {"this_calculation": ["Our DFT code, G₀W₀@HSE06 quasiparticle energies with their ground state, 2 runs (20 atoms, 1,168 bands, 100 eV screening cutoff): 16 min (8 k-points) and 4.9 h (12 k-points) on 16 vCPUs (AMD EPYC).", "Our DFT code, G₀W₀@r²SCAN quasiparticle energies with their ground state, 2 runs (20 atoms, 2 k-points): 4.1 min (1,168 bands, 100 eV screening cutoff) and 23 min (1,250 bands, 105 eV screening cutoff) on 4 vCPUs (Intel Xeon).", "Our DFT code, G₀W₀@r²SCAN quasiparticle energies with their ground state (20 atoms, 2 k-points, 2,369 bands, 165 eV screening cutoff): 5.5 min on 16 vCPUs (Intel Xeon).", "Our DFT code, G₀W₀@r²SCAN quasiparticle energies with their ground state (20 atoms, 2 k-points, 4,592 bands, 260 eV screening cutoff): 13 min on 60 vCPUs (AMD EPYC).", "Our DFT code, r²SCAN+rVV10 single point with band energies, 2 runs (20 atoms, 20 k-points): 25 s (bands at 1 k-point) and 41 s (bands at 6 k-points) on 4 vCPUs."]}}